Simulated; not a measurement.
{"formula": "Sr2SnS3F2", "space_group": "Pnma", "property": "Seebeck coefficient against doping and temperature", "of": {"carriers": "holes"}, "method": {"name": "Boltzmann equation at a constant relaxation time, on HSE06's bands with spin–orbit coupling, as our own script fitted them to its levels and r²SCAN's", "program": "The DFT code and BoltzTraP2 26.3.1", "known_error": "In our only tests with gaps over 1 eV in r²SCAN, on three oxides and TiCoSb, whose gaps reach 2.2 eV, it fell short of all 14 measured coefficients, typically by a third. Our checks add no k-points between the lines that a note describes, so a value can occasionally be off by several times what they show, above all where many bands cross near an edge, as in a supercell."}, "notes": ["Each mass is that of one parabolic band with as many holes and the same conductivity or Seebeck coefficient.", "While one sign of carrier conducts, the coefficient depends on how the relaxation time changes with energy, and not on its length. The second set of values has scattering in proportion to the density of states, which in doped crystals missed measurements by more, nearly always falling short, and sometimes had the wrong sign.", "Doping only moves the Fermi level in the static crystal's bands, which is crude at 10²¹ per cm³. Phonon drag and polarons are left out, and whether the crystal can be so doped or so heated isn't calculated.", "The remaining notes are on the crystal's structure and ground state.", "The gap in r²SCAN is typically 20 to 30% too narrow, by our tests."], "caution": "Some of these results are doubtful; see the notes after them.", "values": {"net_doping_per_cm3": [1e+18, 1e+19, 1e+20, 1e+21], "seebeck_coefficient_microvolt_per_K": {"300 K": [600, 403, 218, 78], "600 K": [718, 520, 325, 154], "900 K": [781, 583, 386, 200]}, "seebeck_coefficient_with_scattering_by_density_of_states_microvolt_per_K": {"300 K": [526, 330, 151, 12], "600 K": [635, 437, 243, 72], "900 K": [702, 504, 307, 125]}, "seebeck_coefficient_by_axis_microvolt_per_K": {"a": {"300 K": [617, 420, 236, 88], "600 K": [731, 533, 338, 160], "900 K": [788, 590, 392, 203]}, "b": {"300 K": [null, null, null, null], "600 K": [null, null, null, null], "900 K": [null, null, null, null]}, "c": {"300 K": [590, 393, 207, 69], "600 K": [707, 509, 315, 148], "900 K": [775, 576, 380, 196]}}, "conductivity_over_relaxation_time_1e18_per_ohm_m_s": {"300 K": [0.015, 0.15, 1.4, 11], "600 K": [0.01, 0.1, 1.0, 8.3], "900 K": [0.0077, 0.077, 0.76, 6.7]}, "conductivity_over_relaxation_time_by_axis_1e18_per_ohm_m_s": {"a": {"300 K": [0.017, 0.17, 1.7, 15], "600 K": [0.014, 0.14, 1.4, 12], "900 K": [0.011, 0.11, 1.1, 9.6]}, "b": {"300 K": [null, null, null, null], "600 K": [null, null, null, null], "900 K": [null, null, null, null]}, "c": {"300 K": [0.027, 0.27, 2.5, 16], "600 K": [0.017, 0.17, 1.6, 13], "900 K": [0.012, 0.12, 1.2, 10]}}, "fermi_level_below_the_valence_band_top_eV": {"300 K": [-0.11, -0.05, 0.01, 0.12], "600 K": [-0.3, -0.18, -0.06, 0.08], "900 K": [-0.52, -0.34, -0.16, 0.03]}, "conductivity_mass_in_electron_masses": {"300 K": [1.9, 1.9, 2.0, 2.7], "600 K": [2.7, 2.7, 2.8, 3.4], "900 K": [3.6, 3.7, 3.7, 4.2]}, "seebeck_mass_in_electron_masses": {"300 K": [2.3, 2.3, 2.4, 2.7], "600 K": [2.8, 2.8, 2.9, 3.2], "900 K": [3.1, 3.1, 3.1, 3.2]}, "highest_power_factor_over_relaxation_time_1e10_W_per_m_K2_s": {"300 K": 8.2, "600 K": 20, "900 K": 27}, "doping_at_that_power_factor_per_cm3": {"300 K": 4e+20, "600 K": 1e+21, "900 K": 1e+21}, "seebeck_coefficient_at_that_power_factor_microvolt_per_K": {"300 K": 131, "600 K": 154, "900 K": 200}, "gap_of_these_bands_eV": 3.18}, "structure": {"cell": {"a": 5.967, "b": 18.898, "c": 5.975}, "sites": [["Sr", "8d", 0.2469, 0.073, -0.0024], ["Sn", "4c", 0.343, 0.25, 0.5727], ["S", "4c", 0.2511, 0.25, -0.0238], ["S", "8d", 0.2571, 0.6326, -0.0137], ["F", "8d", 0.0008, 0.4997, 0.2525]], "relaxed_in": "r²SCAN", "starting_structure": "a measured one from the Crystallography Open Database"}, "ground_state": {"method": "r²SCAN", "program": "dft", "energy_above_hull_meV_per_atom": 0, "magnetic_order": "none"}, "notes_on_the_results": {"notes": ["The bands are r²SCAN's, corrected by a fit to HSE06's own levels at 34 k-points. Near the edges the fit misses a point that is left out of it by about 2 meV, on average.", "The bands have a gap of 3.18 eV, against a gap of 2.52 eV in r²SCAN with spin–orbit coupling.", "The sums count the calculated bands' states within 1.2 eV of the band edges, with BoltzTraP2's limit on the Fermi function's argument (fd._FD_XMAX) set to 60. For the second set, our script finds the mean squared velocity at each energy in bins of 0.005 meV, on up to eight randomly shifted k-meshes.", "BoltzTraP2 interpolated the bands from 207 k-points that symmetry leaves distinct, and misses further points near the edges by about 2 meV. The crystal's lattice planes lie up to 18.9 Å apart, so each k-point near a band edge was put on a line of 16 across the zone, at right angles to those planes. As a check, the sums were repeated with lines of half as many, and with a Fourier series that is smoother from one line to the next, each time with other random shifts. That changes the given tables of Seebeck coefficients and conductivities by 4% or less, with a coefficient's size taken as at least 86 μV/K and at most 500. Any that it changes by over 5%, or doesn't give, is null, as is an axis's coefficient wherever its conductivity is. So is any mass or power factor that rests on one, or itself changes by over 10%, or whose best doping isn't settled. The values along an axis are null wherever it conducts under 2% as well as the best, since the fit's errors of a few meV can exceed the bands' own dispersion along it.", "The values without an axis are for grains of all orientations side by side. It can conduct under 5% as well along b as it does at best, so the coefficient there is of little use.", "The highest power factor is sought among the dopings of 10¹⁷ to 10²¹ per cm³ that give the coefficient the carriers' own sign, and leave the Fermi level within 0.5 eV of the gap. At 600 and 900 K it is still rising at one of those limits."]}, "run_times": {"this_property": ["r²SCAN+SOC single point with band energies, 3 runs (32 atoms, 16 k-points): from 25 s (bands at 4 k-points) to 76 s (bands at 39 k-points) on 16 vCPUs (AMD EPYC), summing to 2.6 min.", "Gaussian-process model of a hybrid's correction to the bands, 3 runs: 1 to 2 s each on 4 vCPUs (AMD EPYC), summing to 5 s.", "HSE06+SOC single point with band energies, 5 runs (32 atoms, 9 k-points, bands at 6 k-points, light settings): 87 s to 3.6 min each on 32 vCPUs, summing to 12 min.", "r²SCAN+SOC single point with band energies, 3 runs (32 atoms, 16 k-points): from 2.6 min (bands at 56 k-points) to 5.9 min (bands at 57 k-points) on 16 vCPUs (Intel Xeon), summing to 13 min.", "BoltzTraP2, band interpolation and Boltzmann transport, 3 runs (32 atoms, 20 bands): from 10 s (115 irreducible k-points) to 19 s (207 irreducible k-points) on 4 vCPUs (AMD EPYC), summing to 47 s.", "Together these used 11 vCPU-hours."]}}